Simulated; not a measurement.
{"formula": "Co7Pd", "space_group": "Fm-3m", "property": "Bader charges", "method": {"name": "r²SCAN, with Bader's analysis of the density", "program": "our DFT code", "known_error": "In our tests on over 100 crystals, our DFT code's and VASP's mean charges of an element differed by 0.01 e in the median, and by about 0.3 e at most, in perchlorates, where our DFT code's match a calculation with all the electrons."}, "notes": ["Sites are numbered by element in the order of the structure's list, and are given only where an element's atoms differ by 0.05 e or more.", "A Bader charge is not an oxidation state: in a salt it's usually smaller, and in an alloy it also counts how the atoms share the space.", "Our own script averages the atoms' charges, and gives any maximum of the density on a bond between two like atoms of a non-metal or metalloid to those atoms.", "Electrons between the atoms, as in an electride, count as an atom's unless the density has a maximum there.", "The remaining notes are on the crystal's structure and ground state.", "r²SCAN puts the magnetic metals Cr, Fe and Co too low in energy beside many of their compounds, so one that has been made can seem unstable, most of all where that element is among its competing phases.", "r²SCAN can give a metal moments that are too large, or that the real one lacks, and can choose the wrong order."], "structure": {"cell": {"a": 7.157}, "sites": [["Pd", "4a", 0, 0, 0], ["Co", "4b", 0.5, 0.5, 0.5], ["Co", "24d", 0, 0.25, 0.25]], "relaxed_in": "r²SCAN", "starting_structure": "a guess, made by putting other elements into a known structure and scaling its cell"}, "values": {"mean_charges_e": {"Co": 0.09, "Pd": -0.62}, "charges_of_unlike_sites_e": {"Co1": -0.02, "Co2": 0.11}, "mean_basin_volumes_Å3": {"Pd": 14.6, "Co": 11.0}}, "ground_state": {"method": "r²SCAN", "program": "our DFT code", "energy_above_hull_meV_per_atom": 62, "magnetic_order": "ferromagnetic"}, "run_times": {"this_property": ["Our DFT code, r²SCAN single point with Bader charges (8 atoms, 1,024 k-points, spin-polarised): 51 s on 4 vCPUs (AMD EPYC)."]}}